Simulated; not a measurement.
{"formula": "C8H4N2O2", "space_group": "P2_1/c", "property": "relaxed structure and formation energy", "method": {"name": "r²SCAN+rVV10", "program": "dft", "known_error": "On molecular and organic crystals with hydrogen in our tests, none with a Hubbard U, it put 14 formation energies 0.1 eV per atom below their measured enthalpies, and made volumes 5% too small, on average. Its competing phases and elements may have used any of our builds. Put on one zero, their energies agreed within 0.13 meV per atom in nine of ten, but about one magnetic run in fifty ended in another state."}, "notes": ["The hull is built from a list of measured and predicted phases of these elements, in the same method. Most of those were relaxed by a learned potential and then loosely by DFT, which in a few left the potential's cell as it was.", "The formation energy leaves out zero-point energy, which matters with so much hydrogen.", "The cohesive energy is relative to free atoms, and not to free molecules.", "An organic compound can lie far above the hull and still keep, since its bonds change only over high barriers.", "The groups are judged by their atoms' distances, and leave out bonds to metals.", "A label such as C1 counts that element's sites, in the structure's order.", "The formation energy is relative to graphite, H₂ molecules, O₂ molecules and N₂ molecules.", "Our list of phases has no other structure of this formula, so none was compared.", "In a crystal of molecules, the gap in r²SCAN+rVV10 was typically 35 to 45% narrower than by G₀W₀ in our tests."], "values": {"formation_energy_eV_per_atom": -0.127, "energy_above_hull_meV_per_atom": 303, "cohesive_energy_eV_per_atom": 5.52, "band_gap_eV": 3.24, "gap_is_direct": false, "least_direct_gap_eV": 3.3, "density_g_per_cm3": 1.71, "volume_Å3_per_atom": 9.74, "magnetic_order": "none", "covalent_groups_of_non_metals_per_formula_unit": {"C8H4N2O2": 1}, "dimensions_of_bonding": 0, "is_polar": false, "nearest_neighbours_Å": {"C–H": 1.08, "C–N": 1.29, "C–O": 1.36}, "neighbours": {"C1": "1 H at 1.08 Å and 2 C at 1.38 and 1.39 Å (C–C–C 113°)", "C2": "1 N at 1.39 Å and 2 C at 1.39 and 1.41 Å", "C3": "1 O at 1.37 Å and 2 C at 1.38 and 1.41 Å", "C4": "1 H at 1.08 Å, 1 N at 1.29 Å and 1 O at 1.36 Å (N–C–O 116°)", "H1 and H2": "1 C at 1.08 Å", "O": "2 C at 1.36 and 1.37 Å (104° apart)", "N": "2 C at 1.29 and 1.39 Å (105° apart)"}, "lowest_mixture_of_other_formulas": [{"formula": "C", "share_of_atoms": 0.453}, {"formula": "NH4HCO3", "space_group": "Pccn", "share_of_atoms": 0.312, "formation_energy_eV_per_atom": -0.965, "structure_is_from": "the Materials Project"}, {"formula": "NH4CH2O2N", "space_group": "Ibam", "share_of_atoms": 0.172, "formation_energy_eV_per_atom": -0.731, "structure_is_from": "the Materials Project"}, {"formula": "N2", "space_group": "P4_2/mnm", "share_of_atoms": 0.062, "formation_energy_eV_per_atom": -0.047, "structure_is_from": "the Materials Project"}], "energy_above_that_mixture_meV_per_atom": 303}, "measured": ["Measured at 173 K: a = 7.331 Å, b = 3.716 Å, c = 12.129 Å and β = 98.47° (Journal of Organic Chemistry, 2011; COD 4026675). The relaxed volume is 4.6% smaller. In the measured cell, the relaxed fractional coordinates put every atom but H within 0.04 Å of its measured place, and every H within 0.19 Å. A measured place of H is often rough, above all where it was found with X-rays, which hardly see H and put it too near the atom that it is bonded to.", "Measured: volume 10.21 Å³/atom (173 K, diffraction)."], "structure": {"cell": {"a": 7.313, "b": 3.603, "c": 11.964, "beta": 98.4}, "sites": [["C", "4e", 0.0476, 0.1369, 0.392], ["C", "4e", 0.1252, 0.0104, 0.5973], ["C", "4e", 0.1661, 0.1397, 0.4927], ["C", "4e", 0.4001, 0.2171, 0.6231], ["H", "4e", 0.0867, 0.2387, 0.3138], ["H", "4e", 0.4615, 0.6928, 0.3438], ["O", "4e", 0.3435, 0.227, 0.0108], ["N", "4e", 0.2803, 0.0654, 0.678]], "relaxed_in": "r²SCAN+rVV10", "before_relaxation": {"source": "a measured one from the Crystallography Open Database", "space_group": "P2_1/c", "cell": {"a": 7.331, "b": 3.716, "c": 12.129, "beta": 98.47}, "sites": [["C", "4e", 0.0467, 0.1333, 0.3935], ["C", "4e", 0.1246, 0.0166, 0.5964], ["C", "4e", 0.1642, 0.1396, 0.4936], ["C", "4e", 0.3966, 0.2212, 0.6225], ["H", "4e", 0.0788, 0.2212, 0.3253], ["H", "4e", 0.4843, 0.71, 0.3419], ["O", "4e", 0.3427, 0.2248, 0.0107], ["N", "4e", 0.2799, 0.0743, 0.6767]]}}, "notes_on_the_results": {"notes": ["DFT reaches this structure both by itself and after a learned potential has taken the relaxation's first steps. No distortion of lower symmetry was looked for, except any that an order of spins or orbitals brings, so the crystal may be unstable against one.", "The strongest bonds, judged by their lengths, form separate C₈H₄O₂N₂ groups, and the shortest contact between those is H–N at 2.41 Å. Between atoms other than H it is O–O at 2.86 Å.", "No moments survive from a start with parallel spins.", "The band gap is indirect, from Γ to the zone-boundary point k = (0.5, 0.5, 0). The least direct gap lies at Γ. Here k is in the reciprocal axes of the conventional cell."]}, "run_times": {"relaxation_and_ground_state": ["The learned potential PET-MAD, first guess at the structure, which DFT may not use (32 atoms): 24 s on 4 vCPUs (AMD EPYC).", "r²SCAN+rVV10 single point, 2 runs (32 atoms, 30 k-points, spin-polarised): 7 s each on 16 vCPUs (AMD EPYC).", "r²SCAN+rVV10 relaxation, 5 runs (32 atoms): from 8 s (36 k-points, 2 steps) to 18 s (30 k-points, 13 steps) on 16 vCPUs (AMD EPYC), summing to 62 s.", "r²SCAN+rVV10 single point with band energies, 2 runs (32 atoms, 36 k-points): 6 s (bands at 26 k-points) and 9 s (bands at 86 k-points) on 16 vCPUs (AMD EPYC).", "Together these used 26 vCPU-minutes."]}}